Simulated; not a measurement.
{"material": "amorphous SiO₂/largely crystalline HfO₂ with an oxide layer of 75% Po and 25% La", "family": "dipole layers between amorphous silica and largely crystalline hafnia", "design": {"dopant": "La", "codopant": "Po", "share": 75}, "added_cations_1e14_per_cm2": {"La": 1.81, "Po": 5.44}, "method": "Learned potentials made this structure. NEP89 quenched the two films, and PET-MAD relaxed them, and then, with every mass set to 25 u, melted the middle of the stack at 5000 K, held it at 3200 K for 4.5 ps, cooled it to 1400 K in 9 ps and then to 100 K, and relaxed it. r²SCAN at 500 eV (PAW, Γ point, dipole correction) then relaxed it for up to 12 steps, towards 0.12 eV/Å. Atoms tagged 0 stayed where the potentials put them, and those tagged 2 moved as one body. The undoped stacks' and crystalline oxides' values were calculated beforehand in the DFT code, with the same PAW files. A threshold shift is the vacuum step of a blank, which is the same stack with a layer of HfO₂, less this stack's.", "check_against_measurements": "This method missed its check: for six elements, differences between mean shifts were 0.32 V off, where 0.25 was allowed and predicting no change gives 0.44. That supports a large change's direction, and not its size. The other quantities are unchecked. No measured shift was compared for Po.", "limits": "There is no silicon channel, gate metal or fixed charge, and the layer was put at the interface by hand. The potentials have no explicit long-range electrostatics. PET-MAD's energies favour large dipoles more than r²SCAN's do, so it probably exaggerates differences between layers. The slab's free faces can set its gap. The melt's height is fixed by an assumed volume for each oxide, which the added thickness mostly repeats.", "note": "This is one small glass. Its step scatters from glass to glass by 0.6 to 1.2 V, depending on the layer, so only the mean of many is a prediction. A state's shares are as the DFT code divides it among the atoms, and another division would give other shares.", "zero_of_the_shifts": "The blank only adds HfO₂ to HfO₂, which should shift nothing, yet its vacuum step lies 0.26 ± 0.05 V from that of the stack with no layer, for an unknown cause. So the zero of these shifts is unsure by about that much, and those from the blank were mostly more negative than the measured ones.", "threshold_shift_of_all_cells_V": {"mean": -0.697, "standard_error": 0.066, "cells": 127, "mean_from_the_stack_with_no_layer": -0.438}, "r2SCAN": {"vacuum_step_hafnia_less_silica_eV": -1.357, "slab_gap_eV": 3.265, "highest_filled_state_shares": {"Si": 0.0, "O": 0.94, "Hf": 0.05, "La": 0.0, "Po": 0.0}, "lowest_empty_state_shares": {"Si": 0.0, "O": 0.47, "Hf": 0.09, "La": 0.03, "Po": 0.41}, "threshold_shift_V": -0.259, "largest_force_left_eV_per_angstrom": 0.25, "dopants": {"La": {"effective_coordination_number": 5.24, "oxygen_bond_angstrom": 2.439, "share_of_its_oxygens_on_Si": 0.0, "share_of_its_oxygens_on_Hf": 0.85}, "Po": {"effective_coordination_number": 3.5, "oxygen_bond_angstrom": 2.069, "share_of_its_oxygens_on_Si": 0.29, "share_of_its_oxygens_on_Hf": 0.62}}, "Si_O_Si_bridges": 44, "oxygens_on_one_Si": 8, "O_O_bonds": 0}, "structure_from_the_learned_potentials": {"cell_angstrom": [10.5, 10.5, 30.0], "elements": "Si O Si O O O O O O Si O O O O Si Si O Si O Si O O O O Si O Si Si O O Si O O Si Si Si O O O Si O Si O O O Si Si Si Si O O O O O O O O O O O Si Si O O Si O O Si O O O O Hf O O O O O O O O O O O Hf Hf Hf O Hf O O O O O Hf Hf O O Hf O Hf O O O Hf O O O O Hf Hf O O Hf O O O O Hf Hf O O Hf Hf O O Hf O O Hf O O O Hf Hf O O O Hf O Hf O Hf O La O Po O O O La O Po Po O O O O O O O Po O Po O Po O", "tags": "11101010110010101110000110000110000010011010110111100110111000100001110011112122211211121222111221212222121122212221211121121112211112211221222211111111111111111111111", "positions_angstrom": [[4.413, 8.297, 12.042], [10.402, 1.019, 10.613], [1.696, 8.596, 12.889], [9.895, 1.526, 6.4], [7.277, 3.026, 10.23], [2.95, 8.216, 5.678], [3.325, 8.765, 13.156], [3.954, 6.67, 9.103], [8.266, 3.596, 12.576], [0.055, 0.501, 12.167], [7.539, 0.433, 5.632], [5.524, 9.154, 5.603], [4.492, 5.848, 20.545], [8.316, 4.594, 8.044], [6.916, 8.808, 10.877], [4.426, 3.384, 8.926], [4.511, 1.185, 15.322], [7.252, 4.352, 9.267], [1.895, 2.538, 10.672], [0.412, 2.685, 6.943], [1.203, 8.597, 7.589], [1.874, 0.763, 8.568], [1.94, 2.366, 6.527], [7.468, 5.566, 10.333], [8.321, 6.267, 11.527], [10.326, 4.081, 6.378], [7.068, 9.426, 6.073], [8.041, 10.284, 8.673], [0.317, 2.795, 8.572], [6.068, 8.041, 9.721], [4.503, 5.157, 12.665], [9.375, 7.399, 7.624], [2.1, 6.208, 7.172], [9.219, 7.242, 6.006], [4.06, 9.236, 6.333], [2.875, 1.327, 7.378], [0.673, 1.604, 13.242], [3.12, 4.274, 8.598], [8.546, 5.795, 5.681], [6.935, 3.091, 11.823], [5.86, 9.062, 12.109], [1.636, 7.568, 6.4], [4.655, 6.703, 12.197], [5.764, 4.244, 8.573], [7.988, 6.182, 13.11], [3.195, 2.955, 11.502], [8.265, 1.59, 6.509], [4.526, 8.142, 9.273], [0.614, 6.791, 10.725], [4.434, 2.833, 10.454], [7.54, 10.144, 10.194], [0.289, 7.352, 5.473], [3.415, 0.221, 6.334], [9.892, 5.925, 11.298], [3.771, 8.733, 10.594], [9.588, 9.929, 8.337], [5.804, 4.295, 12.202], [3.473, 2.076, 12.843], [8.137, 7.873, 11.3], [7.849, 1.303, 8.087], [10.303, 8.498, 8.387], [2.657, 5.803, 8.647], [1.48, 5.894, 9.729], [7.112, 9.356, 7.705], [8.732, 4.411, 6.5], [4.313, 8.902, 7.884], [8.168, 8.371, 5.472], [0.984, 1.729, 9.607], [0.866, 8.604, 14.251], [0.078, 8.084, 9.915], [4.19, 2.051, 8.023], [7.878, 3.098, 6.007], [3.862, 9.791, 19.323], [9.835, 0.2, 15.72], [5.137, 0.902, 18.514], [8.469, 3.533, 20.491], [0.775, 4.389, 24.527], [2.496, 1.095, 18.776], [4.276, 4.389, 24.527], [0.776, 9.638, 24.528], [9.528, 1.98, 22.518], [3.81, 3.512, 17.364], [9.45, 4.309, 14.961], [7.776, 9.637, 24.527], [8.366, 6.376, 17.497], [5.019, 4.717, 18.814], [6.272, 7.38, 20.297], [4.278, 9.638, 24.528], [2.699, 6.958, 20.337], [6.027, 9.955, 22.708], [6.025, 1.982, 22.518], [9.528, 9.955, 22.707], [9.299, 1.114, 18.498], [5.66, 8.828, 18.751], [6.36, 1.212, 14.465], [2.526, 8.487, 24.098], [4.273, 7.198, 24.465], [3.252, 9.44, 17.339], [9.527, 3.238, 24.1], [1.297, 9.916, 12.027], [4.277, 5.823, 22.997], [7.779, 4.388, 24.528], [7.779, 7.196, 24.468], [4.278, 1.948, 24.475], [3.459, 5.137, 16.019], [2.526, 4.707, 22.709], [4.181, 0.67, 20.891], [0.846, 6.097, 20.892], [9.527, 4.702, 22.705], [6.027, 3.238, 24.101], [9.527, 8.487, 24.099], [7.59, 0.935, 20.789], [0.777, 7.196, 24.472], [4.278, 0.576, 23.002], [2.521, 7.233, 22.514], [4.274, 8.292, 20.617], [0.777, 1.947, 24.473], [1.931, 8.727, 19.661], [3.649, 1.578, 17.174], [9.626, 5.031, 19.979], [2.528, 1.985, 22.52], [7.488, 6.069, 15.794], [9.436, 1.874, 20.329], [2.527, 3.24, 24.102], [0.698, 0.741, 20.925], [9.227, 4.595, 18.047], [2.25, 2.2, 20.403], [6.028, 4.705, 22.71], [6.028, 7.231, 22.516], [5.782, 1.975, 20.264], [7.89, 6.152, 20.972], [4.012, 3.214, 20.154], [7.828, 8.82, 19.968], [7.778, 0.573, 23.0], [0.776, 5.825, 22.998], [10.187, 6.806, 16.294], [2.446, 6.469, 18.375], [7.777, 1.946, 24.47], [0.778, 0.575, 23.001], [1.482, 4.401, 15.778], [7.779, 5.822, 22.998], [9.53, 7.23, 22.516], [6.027, 8.488, 24.098], [2.528, 9.959, 22.711], [10.092, 8.505, 20.514], [1.938, 1.705, 15.958], [7.488, 4.594, 14.375], [6.338, 3.313, 18.961], [2.425, 6.881, 15.675], [9.239, 10.32, 12.812], [9.813, 2.393, 16.549], [1.502, 7.259, 12.001], [2.424, 0.88, 14.164], [0.441, 5.784, 14.755], [9.68, 6.941, 19.035], [0.603, 3.314, 20.051], [4.768, 5.835, 17.194], [7.123, 9.99, 14.817], [8.233, 8.497, 17.121], [4.372, 5.028, 14.269], [3.167, 4.516, 11.971], [7.371, 9.917, 18.258], [7.564, 2.344, 15.482], [1.708, 8.037, 17.252], [6.674, 6.168, 18.759], [9.052, 9.244, 14.678], [6.398, 1.755, 12.562]]}, "structure_after_r2SCAN": {"cell_angstrom": [10.5, 10.5, 30.0], "elements": "Si O Si O O O O O O Si O O O O Si Si O Si O Si O O O O Si O Si Si O O Si O O Si Si Si O O O Si O Si O O O Si Si Si Si O O O O O O O O O O O Si Si O O Si O O Si O O O O Hf O O O O O O O O O O O Hf Hf Hf O Hf O O O O O Hf Hf O O Hf O Hf O O O Hf O O O O Hf Hf O O Hf O O O O Hf Hf O O Hf Hf O O Hf O O Hf O O O Hf Hf O O O Hf O Hf O Hf O La O Po O O O La O Po Po O O O O O O O Po O Po O Po O", "tags": "11101010110010101110000110000110000010011010110111100110111000100001110011112122211211121222111221212222121122212221211121121112211112211221222211111111111111111111111", "positions_angstrom": [[4.492, 8.312, 12.019], [10.433, 1.053, 10.631], [1.801, 8.682, 12.856], [9.895, 1.526, 6.4], [7.333, 3.074, 10.247], [2.95, 8.216, 5.678], [3.423, 8.806, 13.128], [3.954, 6.67, 9.103], [8.307, 3.683, 12.615], [0.142, 0.537, 12.173], [7.539, 0.433, 5.632], [5.524, 9.154, 5.603], [4.909, 6.081, 20.432], [8.316, 4.594, 8.044], [6.948, 8.838, 10.841], [4.426, 3.384, 8.926], [4.756, 1.341, 15.252], [7.254, 4.366, 9.256], [1.926, 2.563, 10.656], [0.412, 2.685, 6.943], [1.203, 8.597, 7.589], [1.874, 0.763, 8.568], [1.94, 2.366, 6.527], [7.473, 5.616, 10.276], [8.335, 6.332, 11.445], [10.326, 4.081, 6.378], [7.068, 9.426, 6.073], [8.041, 10.284, 8.673], [0.317, 2.795, 8.572], [6.082, 8.053, 9.71], [4.551, 5.179, 12.622], [9.375, 7.399, 7.624], [2.1, 6.208, 7.172], [9.219, 7.242, 6.006], [4.06, 9.236, 6.333], [2.875, 1.327, 7.378], [0.777, 1.613, 13.272], [3.12, 4.274, 8.598], [8.546, 5.795, 5.681], [7.005, 3.14, 11.842], [5.936, 9.068, 12.108], [1.636, 7.568, 6.4], [4.721, 6.72, 12.155], [5.764, 4.244, 8.573], [7.897, 6.293, 12.992], [3.225, 2.997, 11.476], [8.265, 1.59, 6.509], [4.54, 8.138, 9.263], [0.639, 6.823, 10.735], [4.468, 2.837, 10.447], [7.529, 10.197, 10.187], [0.289, 7.352, 5.473], [3.415, 0.221, 6.334], [9.913, 5.957, 11.309], [3.815, 8.752, 10.59], [9.588, 9.929, 8.337], [5.848, 4.306, 12.203], [3.508, 2.161, 12.835], [8.214, 7.932, 11.173], [7.849, 1.303, 8.087], [10.303, 8.498, 8.387], [2.657, 5.803, 8.647], [1.502, 5.911, 9.753], [7.112, 9.356, 7.705], [8.732, 4.411, 6.5], [4.313, 8.902, 7.884], [8.168, 8.371, 5.472], [1.003, 1.746, 9.605], [1.048, 8.789, 14.257], [0.113, 8.106, 9.913], [4.19, 2.051, 8.023], [7.878, 3.098, 6.007], [4.25, 10.009, 19.182], [10.04, 0.331, 15.68], [5.499, 1.134, 18.345], [8.889, 3.785, 20.375], [1.205, 4.649, 24.387], [2.879, 1.244, 18.704], [4.706, 4.649, 24.388], [1.206, 9.898, 24.388], [9.958, 2.24, 22.378], [3.962, 3.711, 17.373], [9.659, 4.458, 14.805], [8.206, 9.897, 24.387], [8.718, 6.616, 17.406], [5.424, 4.928, 18.673], [6.674, 7.627, 20.185], [4.707, 9.897, 24.388], [3.132, 7.167, 20.212], [6.457, 10.215, 22.568], [6.455, 2.242, 22.378], [9.957, 10.214, 22.567], [9.653, 1.366, 18.372], [6.061, 9.089, 18.626], [6.591, 1.306, 14.456], [2.956, 8.747, 23.958], [4.703, 7.457, 24.325], [3.607, 9.618, 17.183], [9.957, 3.498, 23.96], [1.42, 9.996, 11.984], [4.707, 6.082, 22.858], [8.208, 4.648, 24.388], [8.209, 7.456, 24.328], [4.708, 2.208, 24.335], [3.691, 5.339, 16.028], [2.956, 4.966, 22.569], [4.61, 0.889, 20.745], [1.281, 6.338, 20.745], [9.957, 4.962, 22.565], [6.457, 3.497, 23.961], [9.957, 8.746, 23.959], [7.999, 1.18, 20.632], [1.206, 7.456, 24.332], [4.708, 0.835, 22.862], [2.951, 7.493, 22.374], [4.666, 8.529, 20.499], [1.207, 2.207, 24.334], [2.331, 8.888, 19.498], [3.939, 1.794, 17.069], [10.056, 5.261, 19.841], [2.958, 2.245, 22.38], [7.96, 6.359, 15.641], [9.843, 2.125, 20.204], [2.956, 3.499, 23.962], [1.113, 0.999, 20.786], [9.553, 4.831, 17.936], [2.659, 2.438, 20.276], [6.458, 4.965, 22.57], [6.457, 7.49, 22.376], [6.169, 2.202, 20.124], [8.325, 6.425, 20.815], [4.437, 3.441, 20.07], [8.24, 9.07, 19.836], [8.208, 0.832, 22.86], [1.206, 6.084, 22.858], [10.539, 7.002, 16.218], [3.018, 6.651, 18.183], [8.207, 2.206, 24.33], [1.208, 0.835, 22.861], [1.679, 4.559, 15.767], [8.209, 6.082, 22.858], [9.96, 7.49, 22.376], [6.456, 8.747, 23.958], [2.958, 10.218, 22.571], [10.503, 8.731, 20.379], [2.164, 1.846, 15.888], [7.644, 4.778, 14.374], [6.721, 3.525, 18.791], [2.777, 7.094, 15.553], [9.35, 10.337, 12.829], [10.094, 2.55, 16.38], [1.505, 7.322, 12.023], [2.545, 0.934, 14.138], [0.662, 5.886, 14.704], [10.139, 7.17, 18.867], [1.026, 3.566, 19.9], [5.363, 5.742, 16.86], [7.325, 10.093, 14.923], [8.614, 8.74, 17.057], [4.39, 5.048, 14.215], [3.21, 4.572, 11.904], [7.749, 10.184, 18.16], [7.748, 2.523, 15.418], [2.106, 8.206, 17.131], [7.001, 6.428, 18.637], [9.223, 9.331, 14.738], [6.513, 1.77, 12.54]]}, "run_times": ["melt and quench of 2 cells with the learned potential PET-MAD, 64 runs (167 atoms): 2,121 to 5,614 s each on 4 vCPUs (AMD EPYC, Intel Xeon).", "r²SCAN relaxation, 128 runs (167 atoms): 525 to 2,650 s each on 16 vCPUs (AMD EPYC, Intel Xeon).", "HSE06 single point, 4 runs (167 atoms): 605 to 1,013 s each on 16 vCPUs (AMD EPYC)."]}